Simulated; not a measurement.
{"material": "amorphous Sb₄₉Te₅₁", "family": "selector and phase-change alloys", "design": {"base": "Sb", "second": "Te", "second_percent": 51, "third": null, "third_percent": 0, "fourth": null, "fourth_percent": 0}, "nominal_atomic_percent": {"Sb": 49.0, "Te": 51.0}, "method": "One cell of this glass, which learned potentials quenched from the melt and DFT then relaxed. One cell's values scatter about the glass's. The melts were cooled under a load, which was chosen to bring six trial glasses near their measured densities. So fast a quench leaves more disorder than a real glass has, and the composition may really crystallise or unmix. The cells were relaxed in r²SCAN+rVV10 at one k-point, without spin, first by VASP and then more tightly by our DFT code, which moved this cell's atoms by up to 0.18 Å. The density, the neighbours, the spectrum and HSE06's levels are our DFT code's, of the cells as it left them. The moduli, the formation energy and any dielectric constant are VASP's, of the cells as VASP had left them. A cell counts as relaxed if no force is over 0.15 eV/Å. A learned potential proposes how the ions follow a strain or a field, and directions in which it slides are pinned. That can leave one cell's modulus a fifth too high. The moduli are Voigt's averages, an upper bound. Neighbours are counted within 0.4 Å of the sum of their covalent radii but not across four-membered rings, and their means are over the atoms. The mean bond length averages each kind of bond's median. The formation energy is from the elements' crystals and molecules, whose runs had their own cutoff and k-meshes, with no correction. The electrons' responses are plain r²SCAN's. The spectrum is our DFT code's, of independent electrons on a 2×2×2 mesh, with the empty bands raised by HSE06's shift. Tauc's line is fitted where α is 100,000 to 400,000 per cm. The index is at 1550 nm, from that spectrum alone. The index leaves out the defects' absorption, below the Tauc gap or under 0.25 eV in r²SCAN. A nearly gapless cell's index can be a fifth from the others'. In plain r²SCAN this cell's gap is 0.55 eV at Γ, but 0.34 eV on the spectrum's mesh, so a gap at Γ overstates its band gap.", "check_against_measurements": {"summary": "Against measurements on chalcogenide films and glasses, this method's mean error, and its root-mean-square error in a change, were: density 3% low and 4% (32 cases, and 1 with no value); Young's modulus 14% low and 20% (32 cases); index 7% high and 11% (18 cases); dielectric constant κ 4% high and 24% (8 cases, and 2 with no value); Tauc gap 22% low and 29% (27 cases). Over amorphous materials of all sorts, they were 1% high and 2% for 50 bond lengths, and 1% high and 13% for 53 coordination numbers. Between like materials the Tauc gap did no better than predicting no change. There were too few cases to judge dielectric constant κ. No formation energy or thermal conductivity was compared. The check didn't have our DFT code's relaxation, spectra and levels, so the errors with those are untested.", "properties": {"density": {"bar": "met", "least_change_taken_as_resolved": "10%"}, "Young's modulus": {"bar": "missed, with an error in a change of 20%, against a bar of 13% and 44% for predicting no change", "least_change_taken_as_resolved": "22%"}, "refractive index": {"bar": "missed, with an error in a change of 11%, against a bar of 3.5% and 22% for predicting no change", "least_change_taken_as_resolved": "13%"}, "mean bond length": {"bar": "missed, with an error in a change of 2.7% among films, against a bar of 2% and 22% for predicting no change", "least_change_taken_as_resolved": "4%"}, "mean coordination number": {"bar": "missed, with an error in a change of 13% (15% among films), against a bar of 10% and 69% for predicting no change", "least_change_taken_as_resolved": "17%"}}, "failed": {"Tauc gap, between like materials": "an error in a change of 29%, against a bar of 9% and 24% for predicting no change"}}, "atoms_in_the_cell": {"Sb": 48, "Te": 50}, "density_g_per_cm3": 5.904, "youngs_modulus_gpa": null, "mean_coordination": 2.653, "mean_bond_length_angstrom": 2.894, "formation_energy_ev_per_atom": 0.023, "refractive_index": 5.198, "tauc_gap_ev": 0.666, "bulk_modulus_gpa": null, "shear_modulus_gpa": null, "hse06_gap_between_levels_at_gamma_ev": 0.766, "failures": ["It gave no response to a field. As VASP had left it, its electrons didn't converge along every axis, and its response is left out."], "structure_from_the_learned_potential": {"cubic_cell_side_angstrom": 14.818, "positions_angstrom": {"Sb": [[1.984, 1.484, 9.572], [0.498, 10.12, 10.394], [13.108, 3.726, 5.669], [10.792, 3.878, 13.079], [9.059, 11.845, 8.254], [6.471, 11.434, 3.812], [14.465, 1.755, 13.038], [0.843, 5.716, 2.507], [13.026, 13.988, 5.678], [7.296, 9.138, 7.074], [0.677, 14.362, 4.134], [4.131, 10.99, 12.523], [8.653, 11.476, 12.839], [4.706, 13.6, 4.514], [2.21, 2.737, 0.244], [4.47, 8.6, 14.15], [12.321, 9.655, 7.531], [9.525, 3.595, 9.138], [8.36, 1.461, 4.907], [7.602, 7.956, 0.166], [14.211, 3.362, 9.304], [12.464, 3.588, 1.925], [2.824, 4.533, 11.8], [4.134, 7.794, 3.104], [2.643, 12.902, 7.808], [9.75, 5.272, 2.818], [3.144, 1.668, 2.768], [6.846, 5.6, 11.267], [3.647, 6.952, 7.261], [8.167, 2.709, 13.715], [0.345, 12.523, 12.796], [5.536, 9.68, 10.364], [5.996, 0.72, 0.393], [13.38, 9.587, 0.296], [0.904, 4.047, 6.931], [12.53, 12.052, 13.909], [9.164, 0.005, 10.923], [13.074, 10.532, 3.916], [1.847, 9.821, 14.766], [6.229, 0.322, 8.343], [1.001, 8.127, 12.495], [11.122, 8.799, 1.952], [10.978, 7.444, 6.235], [10.81, 11.78, 5.225], [6.551, 4.842, 5.192], [10.511, 13.14, 2.585], [0.015, 10.242, 6.236], [13.811, 7.835, 9.241]], "Te": [[0.158, 5.292, 11.239], [9.197, 9.303, 4.781], [13.787, 5.566, 0.388], [3.737, 3.774, 9.243], [9.708, 5.817, 10.938], [4.236, 1.869, 13.292], [2.89, 10.033, 8.83], [12.644, 1.358, 7.376], [12.615, 6.713, 4.052], [0.612, 6.972, 6.993], [11.884, 10.588, 11.451], [11.293, 2.105, 10.831], [9.041, 10.535, 0.893], [4.198, 9.197, 5.579], [1.302, 8.628, 2.552], [7.711, 13.786, 2.818], [3.868, 7.301, 11.446], [3.859, 13.979, 1.56], [7.161, 6.731, 3.122], [9.423, 14.399, 13.647], [10.174, 6.668, 0.114], [8.993, 0.39, 7.519], [13.989, 12.612, 2.198], [11.348, 0.739, 3.814], [9.028, 2.719, 1.707], [12.827, 8.082, 12.775], [3.092, 5.433, 0.795], [5.641, 12.605, 7.142], [11.198, 13.035, 9.753], [3.471, 5.3, 4.942], [7.197, 12.405, 10.35], [2.051, 0.946, 6.759], [9.424, 4.066, 5.587], [6.147, 12.497, 13.775], [6.779, 6.358, 7.63], [2.284, 12.059, 4.683], [4.748, 10.408, 1.789], [7.832, 8.678, 12.187], [0.824, 14.662, 14.71], [5.665, 1.934, 6.078], [5.754, 2.741, 2.394], [12.098, 1.609, 14.691], [13.906, 14.5, 11.133], [14.476, 12.467, 8.008], [9.336, 9.091, 9.063], [7.153, 2.675, 10.753], [12.119, 5.058, 8.183], [14.815, 2.689, 3.209], [6.57, 5.169, 14.025], [3.357, 13.981, 10.44]]}}, "structure_relaxed_by_dft": {"cubic_cell_side_angstrom": 15.093, "positions_angstrom": {"Sb": [[1.815, 1.651, 10.277], [0.426, 9.975, 10.984], [13.37, 3.66, 5.716], [11.05, 4.141, 13.031], [9.057, 12.375, 8.272], [6.712, 11.578, 3.954], [14.651, 1.969, 13.651], [0.886, 5.87, 2.515], [13.255, 14.382, 5.443], [7.621, 9.269, 6.685], [0.918, 15.047, 4.405], [4.288, 11.507, 13.176], [9.189, 11.651, 12.912], [4.974, 13.733, 4.828], [2.485, 2.755, 0.518], [4.741, 9.177, 14.838], [12.726, 9.586, 7.67], [9.601, 3.632, 9.203], [8.025, 1.452, 5.022], [7.888, 8.164, 14.997], [14.307, 3.424, 9.439], [12.6, 3.97, 2.136], [2.627, 3.964, 11.917], [4.222, 7.823, 3.392], [2.422, 13.278, 8.001], [9.948, 5.258, 2.423], [3.427, 1.619, 3.015], [6.991, 5.879, 11.287], [3.61, 6.995, 7.398], [8.445, 2.954, 13.667], [0.332, 13.065, 13.325], [5.14, 9.919, 10.88], [6.288, 0.562, 0.526], [13.7, 9.281, 14.725], [0.83, 4.042, 7.128], [13.009, 12.1, 14.678], [9.363, 0.003, 11.182], [13.34, 10.495, 3.902], [1.995, 9.989, 0.074], [6.236, 0.46, 8.596], [1.361, 8.088, 13.018], [11.636, 8.691, 1.625], [11.317, 7.436, 6.326], [11.259, 11.92, 5.34], [6.706, 5.1, 5.132], [10.797, 13.133, 2.674], [0.038, 10.313, 6.236], [14.11, 7.795, 9.597]], "Te": [[0.108, 5.278, 11.439], [9.739, 9.287, 4.681], [13.992, 5.729, 0.442], [3.62, 3.695, 9.313], [9.784, 6.011, 10.832], [4.501, 1.915, 13.84], [2.663, 10.235, 9.299], [12.78, 1.258, 7.379], [13.012, 6.583, 4.254], [0.644, 6.945, 7.26], [11.729, 11.108, 11.4], [11.405, 2.183, 10.955], [9.554, 10.485, 0.807], [4.024, 9.299, 5.824], [1.17, 8.762, 2.503], [8.007, 13.732, 2.738], [3.949, 7.555, 12.006], [4.139, 14.279, 1.704], [7.069, 7.073, 3.171], [10.188, 14.268, 13.717], [10.372, 6.686, 14.972], [8.963, 0.574, 7.733], [14.294, 12.549, 2.179], [11.492, 0.629, 3.574], [9.072, 2.774, 1.398], [12.365, 8.402, 12.431], [3.206, 5.519, 0.926], [5.691, 12.888, 7.498], [11.314, 13.515, 9.727], [3.463, 5.428, 5.054], [7.488, 12.699, 10.651], [1.921, 0.859, 6.863], [9.416, 3.943, 5.264], [6.532, 12.911, 14.044], [7.212, 6.602, 7.541], [2.474, 12.438, 4.899], [4.659, 10.715, 2.205], [7.821, 8.857, 12.264], [0.664, 15.087, 0.222], [5.615, 2.138, 6.418], [6.089, 2.662, 2.623], [12.082, 2.06, 14.974], [14.093, 15.007, 11.727], [14.626, 12.579, 7.881], [9.331, 9.554, 8.906], [7.151, 3.005, 10.706], [12.293, 5.063, 8.266], [0.168, 2.792, 3.477], [6.835, 5.266, 14.071], [3.256, 14.407, 10.68]]}}, "structure_as_vasp_had_left_it": {"cubic_cell_side_angstrom": 15.096, "positions_angstrom": {"Sb": [[1.789, 1.656, 10.262], [0.434, 9.986, 10.955], [13.345, 3.676, 5.712], [11.011, 4.166, 13.04], [9.097, 12.353, 8.283], [6.743, 11.574, 3.94], [14.662, 1.946, 13.615], [0.86, 5.878, 2.54], [13.26, 14.438, 5.402], [7.61, 9.291, 6.761], [0.976, 15.07, 4.377], [4.264, 11.496, 13.154], [9.194, 11.628, 12.943], [5.009, 13.738, 4.825], [2.462, 2.738, 0.544], [4.763, 9.16, 14.812], [12.723, 9.644, 7.644], [9.575, 3.611, 9.214], [7.995, 1.426, 5.053], [7.936, 8.152, 15.048], [14.271, 3.447, 9.447], [12.649, 3.815, 2.062], [2.584, 3.975, 11.928], [4.249, 7.777, 3.355], [2.433, 13.287, 7.994], [10.027, 5.198, 2.485], [3.443, 1.575, 3.027], [6.991, 5.906, 11.324], [3.632, 7.01, 7.386], [8.413, 2.947, 13.673], [0.351, 13.021, 13.259], [5.15, 9.915, 10.859], [6.279, 0.531, 0.499], [13.738, 9.255, 14.836], [0.81, 4.058, 7.129], [13.035, 12.077, 14.658], [9.36, 15.069, 11.196], [13.324, 10.588, 3.888], [2.018, 10.002, 0.068], [6.218, 0.435, 8.644], [1.354, 8.1, 13.006], [11.647, 8.754, 1.765], [11.279, 7.506, 6.306], [11.275, 12.059, 5.323], [6.704, 5.068, 5.151], [10.806, 13.206, 2.623], [0.044, 10.339, 6.201], [14.106, 7.817, 9.549]], "Te": [[0.076, 5.32, 11.432], [9.669, 9.325, 4.703], [14.013, 5.677, 0.428], [3.595, 3.72, 9.322], [9.794, 6.0, 10.854], [4.49, 1.947, 13.852], [2.681, 10.237, 9.266], [12.75, 1.294, 7.364], [12.893, 6.66, 4.159], [0.631, 6.971, 7.234], [11.764, 11.067, 11.476], [11.39, 2.18, 10.979], [9.564, 10.525, 0.781], [4.073, 9.292, 5.777], [1.199, 8.774, 2.513], [8.001, 13.765, 2.726], [3.946, 7.549, 11.988], [4.134, 14.246, 1.693], [7.098, 6.983, 3.137], [10.179, 14.247, 13.748], [10.433, 6.686, 15.071], [8.95, 0.546, 7.771], [14.312, 12.62, 2.155], [11.476, 0.705, 3.568], [9.056, 2.737, 1.416], [12.407, 8.402, 12.515], [3.18, 5.507, 0.94], [5.694, 12.879, 7.498], [11.334, 13.499, 9.756], [3.455, 5.42, 5.051], [7.488, 12.677, 10.636], [1.895, 0.878, 6.876], [9.401, 3.91, 5.327], [6.507, 12.944, 13.974], [7.168, 6.603, 7.572], [2.499, 12.452, 4.902], [4.688, 10.695, 2.191], [7.828, 8.846, 12.296], [0.736, 15.061, 0.136], [5.587, 2.122, 6.46], [6.118, 2.637, 2.629], [12.074, 1.988, 14.922], [14.089, 14.982, 11.692], [14.63, 12.603, 7.855], [9.395, 9.52, 8.938], [7.127, 3.009, 10.733], [12.264, 5.078, 8.252], [0.201, 2.816, 3.514], [6.84, 5.283, 14.111], [3.261, 14.43, 10.686]]}}, "electronic_dielectric_constant": null, "notes_on_the_results": {"why_null": "Values of youngs_modulus_gpa, bulk_modulus_gpa and shear_modulus_gpa that aren't known to be sound are left out."}, "run_times": ["melt and quench on a learned NEP in LAMMPS, and an anneal on PET-MAD-S 1.6, 6 runs (98 to 102 atoms): 730 to 1,007 s each on 4 vCPUs (Intel Xeon).", "r²SCAN+rVV10 relaxation in our DFT code, 6 runs (98 to 102 atoms): 75 to 240 s each on 8 vCPUs (AMD EPYC, Intel Xeon).", "r²SCAN optical spectrum and HSE06 levels in our DFT code, 6 runs (98 to 102 atoms): 126 to 268 s each on 16 vCPUs (AMD EPYC, Intel Xeon)."]}